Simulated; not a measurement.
{"material": "amorphous SiO₂/largely crystalline HfO₂ with an oxide layer of 50% Al and 50% Po", "family": "dipole layers between amorphous silica and largely crystalline hafnia", "design": {"dopant": "Al", "codopant": "Po", "share": 50}, "added_cations_1e14_per_cm2": {"Al": 3.63, "Po": 3.63}, "method": "Learned potentials made this structure. NEP89 quenched the two films, and PET-MAD relaxed them, and then, with every mass set to 25 u, melted the middle of the stack at 5000 K, held it at 3200 K for 4.5 ps, cooled it to 1400 K in 9 ps and then to 100 K, and relaxed it. r²SCAN at 500 eV (PAW, Γ point, dipole correction) then relaxed it for up to 12 steps, towards 0.12 eV/Å. Atoms tagged 0 stayed where the potentials put them, and those tagged 2 moved as one body. The undoped stacks' and crystalline oxides' values were calculated beforehand in the DFT code, with the same PAW files. A threshold shift is the vacuum step of a blank, which is the same stack with a layer of HfO₂, less this stack's.", "check_against_measurements": "This method missed its check: for six elements, differences between mean shifts were 0.32 V off, where 0.25 was allowed and predicting no change gives 0.44. That supports a large change's direction, and not its size. The other quantities are unchecked. Measured with Al alone, in other stacks: +40 mV for each 10¹⁴/cm² (Suarez-Segovia et al., IEEE Electron Device Letters), and +0.12 V for 0.56 nm of its oxide (Zheng et al., IEEE Transactions on Electron Devices, 2022). No measured shift was compared for Po.", "limits": "There is no silicon channel, gate metal or fixed charge, and the layer was put at the interface by hand. The potentials have no explicit long-range electrostatics. PET-MAD's energies favour large dipoles more than r²SCAN's do, so it probably exaggerates differences between layers. The slab's free faces can set its gap. The melt's height is fixed by an assumed volume for each oxide, which the added thickness mostly repeats.", "note": "This is one small glass. Its step scatters from glass to glass by 0.6 to 1.2 V, depending on the layer, so only the mean of many is a prediction. A state's shares are as the DFT code divides it among the atoms, and another division would give other shares.", "zero_of_the_shifts": "The blank only adds HfO₂ to HfO₂, which should shift nothing, yet its vacuum step lies 0.26 ± 0.05 V from that of the stack with no layer, for an unknown cause. So the zero of these shifts is unsure by about that much, and those from the blank were mostly more negative than the measured ones.", "threshold_shift_of_all_cells_V": {"mean": -0.625, "standard_error": 0.078, "cells": 123, "mean_from_the_stack_with_no_layer": -0.358}, "r2SCAN": {"vacuum_step_hafnia_less_silica_eV": -1.624, "slab_gap_eV": 3.363, "highest_filled_state_shares": {"O": 0.94, "Si": 0.02, "Hf": 0.03, "Al": 0.01, "Po": 0.0}, "lowest_empty_state_shares": {"O": 0.47, "Si": 0.03, "Hf": 0.01, "Al": 0.01, "Po": 0.48}, "threshold_shift_V": -0.056, "largest_force_left_eV_per_angstrom": 0.055, "dopants": {"Al": {"effective_coordination_number": 4.35, "oxygen_bond_angstrom": 1.798, "share_of_its_oxygens_on_Si": 0.31, "share_of_its_oxygens_on_Hf": 0.5}, "Po": {"effective_coordination_number": 3.44, "oxygen_bond_angstrom": 2.061, "share_of_its_oxygens_on_Si": 0.62, "share_of_its_oxygens_on_Hf": 0.15}}, "Si_O_Si_bridges": 39, "oxygens_on_one_Si": 18, "O_O_bonds": 0}, "structure_from_the_learned_potentials": {"cell_angstrom": [10.5, 10.5, 29.0], "elements": "O O Si O O Si O Si Si O O O Si O O O O O O O O O O Si O O O O O Si Si O Si Si O O O O Si O O O O Si Si O Si Si Si O O Si Si O Si O O O Si O O O Si O Si O O Si O O O Si O O Hf O O O Hf O Hf O O O O O O Hf O O Hf O O O O O Hf O Hf O Hf O Hf O Hf Hf O Hf Hf Hf O Hf O O Hf O O Hf O Hf O Hf O O O O O O O O Hf Hf O Hf O O O O Hf O Hf O O O Al Al O O O O O O O Al Po Po Po Po O O O O O O O Al", "tags": "1011100100000111101111000110011001011110001000101000001011010010000110101212212112111221121111211222112222122221212121221122122111121112222112121111111111111111111111", "positions_angstrom": [[8.012, 8.909, 11.435], [4.267, 9.809, 8.695], [1.835, 2.604, 10.226], [2.874, 2.975, 17.917], [0.278, 2.297, 10.489], [1.011, 0.326, 6.647], [6.202, 9.382, 6.774], [10.283, 8.137, 15.021], [4.406, 6.244, 7.116], [1.91, 1.123, 5.546], [3.037, 5.492, 7.507], [6.726, 3.792, 5.086], [10.164, 8.204, 6.535], [1.136, 6.722, 9.933], [8.751, 1.025, 11.612], [9.265, 8.463, 13.774], [8.436, 3.514, 11.281], [7.624, 4.59, 7.505], [2.51, 10.452, 13.153], [9.402, 7.924, 16.392], [2.525, 2.905, 11.663], [2.774, 1.434, 9.666], [8.337, 10.475, 7.765], [10.288, 6.881, 9.076], [7.386, 8.302, 8.813], [1.903, 3.896, 9.252], [6.714, 7.813, 13.463], [5.408, 3.419, 7.368], [9.9, 5.67, 8.07], [2.801, 9.301, 12.079], [7.879, 8.828, 13.047], [10.489, 1.35, 7.353], [3.357, 1.663, 6.073], [2.121, 6.692, 11.205], [8.288, 2.269, 6.433], [1.269, 3.669, 13.906], [1.954, 7.913, 12.288], [3.661, 6.609, 10.737], [7.714, 7.794, 10.301], [9.252, 4.658, 5.583], [2.946, 2.609, 7.354], [0.332, 9.541, 5.922], [2.382, 9.614, 10.524], [2.288, 4.052, 7.682], [7.985, 3.82, 6.114], [8.599, 2.178, 9.069], [6.831, 3.758, 11.391], [4.647, 9.438, 7.154], [2.828, 10.394, 9.199], [0.233, 6.815, 5.9], [1.908, 10.267, 7.872], [6.268, 4.406, 8.358], [8.918, 1.454, 7.671], [4.84, 5.424, 5.75], [2.326, 4.049, 12.777], [10.433, 8.205, 8.149], [1.766, 5.391, 12.121], [6.305, 3.993, 9.894], [7.622, 9.087, 7.428], [9.07, 6.92, 10.153], [4.16, 0.255, 6.3], [5.475, 5.844, 8.325], [9.169, 2.202, 10.602], [4.175, 7.852, 6.906], [10.364, 5.351, 6.538], [8.543, 8.26, 6.375], [1.026, 4.237, 6.681], [6.494, 5.467, 16.98], [6.648, 5.771, 15.426], [4.233, 2.712, 5.156], [5.954, 2.43, 11.885], [5.255, 3.833, 5.772], [3.841, 4.098, 13.452], [6.725, 0.728, 23.853], [6.973, 2.574, 19.788], [6.728, 4.227, 23.863], [1.474, 0.726, 23.854], [8.266, 9.683, 18.109], [2.769, 9.468, 23.485], [3.214, 9.331, 18.213], [7.028, 5.941, 19.778], [9.495, 2.476, 22.094], [8.102, 0.738, 20.096], [0.335, 9.573, 18.325], [2.892, 0.793, 19.74], [9.167, 7.728, 23.906], [6.773, 5.974, 21.901], [10.499, 4.812, 14.832], [5.626, 4.447, 20.143], [6.77, 9.478, 21.896], [1.817, 5.937, 19.773], [0.347, 0.734, 20.285], [0.414, 7.794, 20.214], [5.655, 7.686, 20.296], [6.774, 2.484, 21.899], [2.011, 1.424, 15.681], [9.64, 4.15, 18.451], [1.522, 5.972, 21.901], [2.772, 2.472, 23.487], [6.726, 7.729, 23.855], [7.024, 9.442, 19.828], [0.432, 6.677, 14.729], [8.021, 9.474, 23.48], [4.242, 9.47, 22.094], [0.108, 0.726, 22.38], [8.022, 2.474, 23.484], [4.416, 8.962, 12.162], [8.022, 5.974, 23.487], [2.771, 5.969, 23.489], [0.107, 7.724, 22.381], [3.915, 7.722, 23.912], [4.533, 0.554, 18.414], [3.92, 4.22, 23.913], [8.213, 4.294, 20.047], [5.356, 7.722, 22.384], [8.216, 7.643, 19.705], [4.244, 5.972, 22.101], [9.549, 0.753, 18.668], [1.474, 7.721, 23.857], [0.111, 4.225, 22.384], [5.224, 2.418, 18.827], [1.78, 9.479, 19.767], [9.166, 0.722, 23.905], [9.493, 9.476, 22.088], [0.019, 0.995, 13.724], [3.914, 0.716, 23.907], [1.524, 2.482, 21.9], [5.59, 0.707, 16.566], [0.386, 4.14, 20.128], [2.89, 7.71, 20.142], [4.328, 7.697, 18.71], [5.361, 4.224, 22.388], [3.391, 5.914, 18.392], [1.841, 2.512, 19.798], [8.565, 0.76, 15.946], [4.247, 2.474, 22.1], [1.52, 9.473, 21.898], [9.17, 4.223, 23.907], [5.356, 0.722, 22.382], [0.888, 9.262, 15.189], [9.748, 7.852, 18.371], [1.477, 4.224, 23.862], [6.276, 3.036, 14.598], [9.494, 5.975, 22.097], [4.246, 4.071, 18.644], [1.415, 0.266, 14.522], [7.393, 10.284, 13.711], [5.408, 4.364, 17.302], [0.211, 6.032, 18.376], [5.579, 0.444, 20.222], [6.595, 4.887, 12.528], [8.0, 5.289, 17.736], [5.725, 9.327, 18.273], [1.558, 2.618, 16.803], [8.651, 1.504, 13.714], [5.108, 7.013, 12.292], [4.793, 2.258, 13.563], [7.114, 9.895, 16.23], [8.409, 2.474, 18.295], [2.957, 4.172, 20.096], [6.056, 6.709, 17.98], [6.399, 6.957, 10.748], [0.467, 2.218, 18.222], [8.743, 4.233, 14.309], [0.346, 3.975, 16.58], [7.056, 4.615, 14.222]]}, "structure_after_r2SCAN": {"cell_angstrom": [10.5, 10.5, 29.0], "elements": "O O Si O O Si O Si Si O O O Si O O O O O O O O O O Si O O O O O Si Si O Si Si O O O O Si O O O O Si Si O Si Si Si O O Si Si O Si O O O Si O O O Si O Si O O Si O O O Si O O Hf O O O Hf O Hf O O O O O O Hf O O Hf O O O O O Hf O Hf O Hf O Hf O Hf Hf O Hf Hf Hf O Hf O O Hf O O Hf O Hf O Hf O O O O O O O O Hf Hf O Hf O O O O Hf O Hf O O O Al Al O O O O O O O Al Po Po Po Po O O O O O O O Al", "tags": "1011100100000111101111000110011001011110001000101000001011010010000110101212212112111221121111211222112222122221212121221122122111121112222112121111111111111111111111", "positions_angstrom": [[7.956, 8.892, 11.428], [4.267, 9.809, 8.695], [1.846, 2.584, 10.214], [2.874, 2.859, 17.826], [0.287, 2.299, 10.491], [1.011, 0.326, 6.647], [6.202, 9.382, 6.774], [10.286, 8.02, 14.942], [4.406, 6.244, 7.116], [1.91, 1.123, 5.546], [3.037, 5.492, 7.507], [6.726, 3.792, 5.086], [10.164, 8.204, 6.535], [1.138, 6.674, 9.928], [8.797, 0.984, 11.608], [9.232, 8.448, 13.753], [8.421, 3.459, 11.288], [7.624, 4.59, 7.505], [2.575, 10.342, 13.13], [9.438, 7.753, 16.316], [2.566, 2.826, 11.648], [2.772, 1.413, 9.644], [8.337, 10.475, 7.765], [10.288, 6.881, 9.076], [7.386, 8.302, 8.813], [1.924, 3.888, 9.258], [6.683, 7.759, 13.465], [5.408, 3.419, 7.368], [9.9, 5.67, 8.07], [2.849, 9.22, 12.024], [7.83, 8.786, 13.035], [10.489, 1.35, 7.353], [3.357, 1.663, 6.073], [2.16, 6.584, 11.168], [8.288, 2.269, 6.433], [1.308, 3.567, 13.888], [2.042, 7.814, 12.249], [3.694, 6.464, 10.706], [7.713, 7.774, 10.287], [9.252, 4.658, 5.583], [2.946, 2.609, 7.354], [0.332, 9.541, 5.922], [2.376, 9.572, 10.5], [2.288, 4.052, 7.682], [7.985, 3.82, 6.114], [8.599, 2.178, 9.069], [6.812, 3.677, 11.368], [4.647, 9.438, 7.154], [2.828, 10.376, 9.191], [0.233, 6.815, 5.9], [1.908, 10.267, 7.872], [6.268, 4.406, 8.358], [8.918, 1.454, 7.671], [4.84, 5.424, 5.75], [2.379, 3.957, 12.769], [10.433, 8.205, 8.149], [1.814, 5.295, 12.108], [6.293, 3.952, 9.88], [7.622, 9.087, 7.428], [9.085, 6.93, 10.16], [4.16, 0.255, 6.3], [5.475, 5.844, 8.325], [9.18, 2.171, 10.598], [4.175, 7.852, 6.906], [10.364, 5.351, 6.538], [8.543, 8.26, 6.375], [1.026, 4.237, 6.681], [6.505, 5.316, 16.902], [6.688, 5.661, 15.357], [4.233, 2.712, 5.156], [5.947, 2.34, 11.858], [5.255, 3.833, 5.772], [3.879, 3.962, 13.47], [6.757, 0.553, 23.758], [6.991, 2.402, 19.694], [6.76, 4.052, 23.768], [1.506, 0.551, 23.758], [8.27, 9.508, 18.008], [2.802, 9.293, 23.389], [3.222, 9.17, 18.115], [7.044, 5.771, 19.697], [9.528, 2.3, 21.999], [8.134, 0.56, 19.997], [0.348, 9.397, 18.235], [2.928, 0.636, 19.629], [9.199, 7.552, 23.81], [6.806, 5.799, 21.806], [10.507, 4.7, 14.764], [5.652, 4.273, 20.022], [6.802, 9.302, 21.801], [1.85, 5.764, 19.688], [0.385, 0.565, 20.179], [0.44, 7.627, 20.11], [5.672, 7.519, 20.2], [6.806, 2.309, 21.804], [2.065, 1.292, 15.612], [9.652, 3.979, 18.388], [1.554, 5.797, 21.806], [2.804, 2.296, 23.392], [6.758, 7.554, 23.759], [7.038, 9.269, 19.736], [0.401, 6.564, 14.557], [8.054, 9.299, 23.384], [4.274, 9.295, 21.999], [0.14, 0.55, 22.284], [8.055, 2.298, 23.388], [4.465, 8.891, 12.059], [8.055, 5.799, 23.391], [2.803, 5.794, 23.394], [0.139, 7.549, 22.285], [3.948, 7.546, 23.816], [4.556, 0.388, 18.312], [3.952, 4.045, 23.818], [8.242, 4.129, 19.972], [5.388, 7.547, 22.288], [8.23, 7.473, 19.616], [4.277, 5.797, 22.005], [9.566, 0.582, 18.568], [1.506, 7.546, 23.761], [0.143, 4.05, 22.289], [5.257, 2.251, 18.696], [1.8, 9.324, 19.669], [9.199, 0.547, 23.809], [9.526, 9.301, 21.993], [0.051, 0.882, 13.707], [3.947, 0.541, 23.812], [1.557, 2.306, 21.805], [5.607, 0.524, 16.429], [0.416, 3.963, 20.037], [2.91, 7.546, 20.049], [4.336, 7.535, 18.618], [5.393, 4.049, 22.292], [3.412, 5.745, 18.31], [1.87, 2.35, 19.708], [8.605, 0.607, 15.901], [4.279, 2.299, 22.005], [1.552, 9.297, 21.802], [9.202, 4.048, 23.812], [5.388, 0.547, 22.286], [0.921, 9.114, 15.117], [9.77, 7.673, 18.304], [1.51, 4.049, 23.766], [6.33, 2.904, 14.548], [9.527, 5.799, 22.002], [4.268, 3.912, 18.543], [1.447, 0.133, 14.471], [7.349, 10.24, 13.689], [5.402, 4.219, 17.177], [0.23, 5.858, 18.297], [5.612, 0.29, 20.115], [6.555, 4.798, 12.508], [8.001, 5.112, 17.66], [5.741, 9.164, 18.177], [1.567, 2.487, 16.717], [8.7, 1.398, 13.711], [5.122, 6.954, 12.232], [4.84, 2.151, 13.542], [7.141, 9.746, 16.15], [8.428, 2.31, 18.211], [2.996, 4.0, 20.022], [6.072, 6.554, 17.899], [6.438, 6.885, 10.734], [0.486, 2.049, 18.121], [8.769, 4.084, 14.218], [0.343, 3.835, 16.493], [7.079, 4.492, 14.171]]}, "run_times": ["melt and quench of 2 cells with the learned potential PET-MAD, 64 runs (166 atoms): 2,505 to 5,119 s each on 4 vCPUs (AMD EPYC, Intel Xeon).", "r²SCAN relaxation, 127 runs (166 atoms): 404 to 3,787 s each on 16 vCPUs (AMD EPYC, Intel Xeon).", "HSE06 single point, 4 runs (166 atoms): 652 to 1,815 s each on 16 vCPUs (AMD EPYC, Intel Xeon)."]}